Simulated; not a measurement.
{"formula": "BaSc2O(BO3)2", "space_group": "R32", "property": "Raman spectrum", "method": {"name": "harmonic modes at Γ, from force constants, Born charges and Raman tensors by perturbation theory in r²SCAN, with Placzek's formula for a powder's areas at 532 nm and 300 K, off resonance", "program": "The DFT code, with our own scripts for the modes, their symmetries and their areas", "known_error": "In our tests on 40 insulators, half of 110 measured Raman lines were met within 1.4%, and nine in ten within 7%; the line of largest area was the one that is measured strongest in 8 of 10 crystals (whose spectra we took from memory), and no efficiency was set against a measured one."}, "notes": ["Strongest means of largest area. Widths aren't calculated, and a narrow line may stand taller.", "Only a few kinds of bond are examined in naming a mode's motion, so it may also stretch others.", "Stability away from Γ wasn't calculated.", "The remaining notes are on the crystal's structure and ground state.", "The gap in r²SCAN is typically 20 to 30% too narrow, by our tests."], "caution": "Some of these results are doubtful; see the notes after them.", "values": {"lines_allowed_by_symmetry": 16, "strongest_line_cm-1": 295, "strongest_line_percent_of_area": 16, "strongest_line_efficiency_1e-9_per_cm_per_sr": 25, "total_efficiency_1e-9_per_cm_per_sr": 160, "lines": [{"frequency_cm-1": 29, "symmetry": "E", "area_percent_of_strongest": null, "kinetic_energy_and_motion": "O 71%, Sc 20%"}, {"frequency_cm-1": 103, "symmetry": "E", "area_percent_of_strongest": 84, "kinetic_energy_and_motion": "O 41%, Ba 33%, Sc 23%"}, {"frequency_cm-1": 104, "symmetry": "E", "area_percent_of_strongest": 66, "kinetic_energy_and_motion": "O 66%, Ba 22%"}, {"frequency_cm-1": 142, "symmetry": "A1", "area_percent_of_strongest": 7, "kinetic_energy_and_motion": "O 89%"}, {"frequency_cm-1": 188, "symmetry": "E", "area_percent_of_strongest": 18, "kinetic_energy_and_motion": "O 82%, Sc 15%; turns BO₃ groups"}, {"frequency_cm-1": 214, "symmetry": "E", "area_percent_of_strongest": 65, "kinetic_energy_and_motion": "O 85%"}, {"frequency_cm-1": 295, "symmetry": "A1", "area_percent_of_strongest": 100, "kinetic_energy_and_motion": "O 70%, Sc 20%"}, {"frequency_cm-1": 390, "symmetry": "E", "area_percent_of_strongest": 19, "kinetic_energy_and_motion": "O 54%, Sc 42%"}, {"frequency_cm-1": 395, "symmetry": "E", "area_percent_of_strongest": 100, "kinetic_energy_and_motion": "O 57%, Sc 40%"}, {"frequency_cm-1": 490, "symmetry": "A1", "area_percent_of_strongest": "<1", "kinetic_energy_and_motion": "Sc 75%"}, {"frequency_cm-1": 639, "symmetry": "E", "area_percent_of_strongest": 34, "kinetic_energy_and_motion": "O 81%; bends BO₃ groups"}, {"frequency_cm-1": 642, "symmetry": "E", "area_percent_of_strongest": 29, "kinetic_energy_and_motion": "O 81%; bends BO₃ groups"}, {"frequency_cm-1": 743, "symmetry": "A1", "area_percent_of_strongest": 7, "kinetic_energy_and_motion": "B 71%, O 28%; bends BO₃ groups"}, {"frequency_cm-1": 1003, "symmetry": "A1", "area_percent_of_strongest": "<1", "kinetic_energy_and_motion": "O 99%; stretches B–O symmetrically"}, {"frequency_cm-1": 1231, "symmetry": "E", "area_percent_of_strongest": 13, "kinetic_energy_and_motion": "B 74%, O 26%; stretches B–O antisymmetrically"}, {"frequency_cm-1": 1240, "symmetry": "E", "area_percent_of_strongest": 81, "kinetic_energy_and_motion": "B 75%, O 25%; stretches B–O antisymmetrically"}], "optical_modes_by_where_symmetry_allows_them": {"Raman": "5A1", "infrared": "6A2", "Raman and infrared": "11E"}, "mean_electronic_permittivity": 2.64}, "structure": {"cell": {"a": 5.264, "c": 26.595}, "sites": [["Ba", "3a", 0, 0, 0], ["Sc", "6c", 0, 0, 0.4289], ["B", "6c", 0, 0, 0.27], ["O", "3b", 0, 0, 0.5], ["O", "18f", 0.0475, 0.441, 0.9379]], "relaxed_in": "r²SCAN", "starting_structure": "a calculated one from the Open Quantum Materials Database"}, "ground_state": {"method": "r²SCAN", "program": "dft", "energy_above_hull_meV_per_atom": 137, "magnetic_order": "none"}, "notes_on_the_results": {"notes": ["Its lines under 50 cm⁻¹ aren't counted among the strongest, in the shares or in the efficiencies. They lie close to the laser's own line, and their areas go nearly as the inverse square of an unsure frequency. As calculated, and in percent of the strongest line above 50 cm⁻¹, the area is 637 at 29 cm⁻¹.", "The line at 395 cm⁻¹ is 100% as strong as the strongest, so a small error could make them change places.", "In the vibration at 295 cm⁻¹, with the largest move of an atom taken as 0.1 Å, the first-order changes of length include +0.03 to +0.06 Å for Sc–O (1.89 to 2.00 Å long, and changing most at 1.89) and −0.10 Å for Ba–O (2.76 Å long).", "For the three strongest lines above 50 cm⁻¹, the sites with at least 15% of the kinetic energy are: O2 (70%) and Sc (20%) in the A1 line at 295 cm⁻¹; O2 (57%) and Sc (40%) in the E line at 395 cm⁻¹; Ba (33%), O1 (24%), Sc (23%) and O2 (17%) in the E line at 103 cm⁻¹. An element's sites are numbered in the structure's order.", "Polar modes are given at their transverse frequencies, with only the Raman area that is scattered within about 15 cm⁻¹ of those. Their longitudinal and oblique waves scatter at other frequencies, up to 1357 cm⁻¹, and are left out of the lines, the total and the shares."]}, "run_times": {"this_property": ["r²SCAN DFPT Γ-point phonons, permittivity and Born charges with their ground state (12 atoms, 49 k-points, further k-points of its own for the field's response): 34 s on 16 vCPUs (Intel Xeon).", "r²SCAN DFPT Raman tensors and χ⁽²⁾ with their ground state (12 atoms, 3×3×3 k-mesh, 4×4×4 k-mesh for the density and further k-points of its own for the field's response): 33 s on 16 vCPUs (Intel Xeon).", "Together these used 18 vCPU-minutes."]}}